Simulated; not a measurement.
{"formula": "La3Ni4Si4", "space_group": "Immm", "property": "surface energy and work function", "of": {"face": "(0 1 0)", "termination": "La3Ni4Si4, with La3Ni4Si4 at 2.11 Å beneath it as cut"}, "method": {"name": "r²SCAN on a slab", "program": "dft", "known_error": "In our r²SCAN tests, work functions were 0.2 eV too low on average and up to 0.7 (37 faces of 16 crystals), and five elements' mean surface energies within 21% of measurement; compounds' are untested."}, "notes": ["The slab has no spin, so any moment that Ni would take up at the face is left out.", "The surface stress is rough: in our test on one face of a metal, it went from 0.8 to 1.9 N/m with the mesh and the thickness.", "The cut breaks 20.7 La–Si (3.12 to 3.19 Å), 16.6 La–Ni (3.16 to 3.19 Å) and 4.1 Ni–Si (2.37 Å) bonds per nm², for the two new faces together.", "The slab is bare and stoichiometric. A learned potential (PET-OMat) chose its cut and starting positions, from which r²SCAN relaxed it. A reconstruction may have been missed, and no other thickness was tried."], "values": {"surface_energy_J_per_m2": 1.4, "work_function_eV": 3.67, "tensile_surface_stress_averaged_over_directions_N_per_m": 1.3, "outer_atoms_move_out_from_slab_middle_A": {"La": -0.11, "Ni": {"least": -0.46, "greatest": -0.02}, "Si": {"least": -0.13, "greatest": 0.11}}}, "structure": {"cell": {"a": 4.103, "b": 4.214, "c": 23.514}, "sites": [["La", "2a", 0, 0, 0], ["La", "4j", 0.5, 0, 0.1501], ["Ni", "4i", 0, 0, 0.2482], ["Ni", "4j", 0.5, 0, 0.3995], ["Si", "4i", 0, 0, 0.4477], ["Si", "4j", 0.5, 0, 0.2982]], "relaxed_in": "r²SCAN", "starting_structure": "a calculated one from the Materials Project", "slab": {"atoms": 55, "thickness_A": 10.5, "surface_cell": {"a": 4.1, "b": 23.51, "gamma": 90.0}}}, "ground_state": {"method": "r²SCAN", "program": "dft", "energy_above_hull_meV_per_atom": 12, "magnetic_order": "none"}, "run_times": {"this_property": ["The learned potential PET-OMat, first guess at the structure, which DFT may not use (11 atoms): 11 s on 4 vCPUs (AMD EPYC).", "The learned potential PET-OMat, screening and relaxations of candidate slabs, 3 runs (at most 112 atoms): from 32 s (1 face) to 4.7 min (15 faces) on 16 vCPUs, summing to 5.7 min.", "r²SCAN relaxation in a fixed cell, 3 runs (cell with vacuum): from 79 s (44 atoms, 21 k-points, 5 steps) to 2.0 min (66 atoms, 18 k-points, 5 steps) on 16 vCPUs (AMD EPYC), summing to 5.3 min.", "r²SCAN single point, 6 runs: from 56 s (11 atoms, 1,302 k-points) to 1.9 min (11 atoms, 1,248 k-points) on 16 vCPUs (AMD EPYC), summing to 8.4 min.", "Together these used 5.2 vCPU-hours.", "These runs were for 3 cuts of its faces together."]}}